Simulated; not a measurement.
{"formula": "Ni5Ge3", "space_group": "C2/c", "property": "vacancy", "of": {"defect": "Ni vacancy", "site": ["Ni", "8f", 0.174, 0.4136, 0.5859], "charge": 0}, "method": {"name": "r²SCAN supercell, relaxed in a fixed cell", "program": "dft", "known_error": "In 25 pure metals the vacancy's energy was 0.3 eV from the measured one on average and up to 1.1 eV off; no alloy or metallic compound was checked, and of magnetic compounds only two oxides, whose O vacancies were 0.3 and 0.9 eV too high."}, "notes": ["It is in a supercell of 96 atoms that repeats every 10.7 Å.", "In the compound the chemical potential of Ni is at most its element's, and wherever it is lower, the vacancy costs less by as much.", "An element's sites are numbered in the order in which the structure lists them."], "values": {"formation_energy_with_its_atom_put_in_its_element_eV": 0.35, "the_same_with_no_atom_moved_eV": 0.67, "element_as": "ferromagnetic fcc Ni (space group Fm-3m)", "change_of_net_moment_muB": 0.0}, "structure": {"cell": {"a": 10.726, "b": 6.675, "c": 6.307, "beta": 120.93}, "sites": [["Ni", "4c", 0.25, 0.25, 0], ["Ni", "8f", 0.0729, 0.2437, 0.1455], ["Ni", "8f", 0.174, 0.4136, 0.5859], ["Ge", "4e", 0, 0.6033, 0.25], ["Ge", "8f", 0.1509, 0.0663, 0.5488]], "relaxed_in": "r²SCAN", "starting_structure": "a calculated one from the Materials Project"}, "ground_state": {"method": "r²SCAN", "program": "dft", "energy_above_hull_meV_per_atom": 0, "magnetic_order": "none"}, "notes_on_the_results": {"notes": ["Of the sites that DFT relaxed, the cheapest is Ni3.", "Relaxing moves the nearest atoms: 5 Ge by between 0.22 Å inwards and 0.03 Å outwards; 6 Ni by up to 0.10 Å inwards.", "A learned potential (PET-OMat) gave DFT its first guesses, and found no other low minimum by pushing the atoms around this vacancy. Also relaxed: another Ni3, at the same energy (its largest move is Ge's 0.23 Å); Ni1, 0.42 eV higher (its largest move is Ge's 0.10 Å); Ni2, 0.54 eV higher (its largest move is Ni's 0.09 Å); another Ni2, 0.54 eV higher. Part of that comparison is only on the relaxation's coarser k-points.", "The remaining notes are on the crystal's structure and ground state.", "The crystal's relaxation began in space group C2 with 16 atoms in the primitive cell, and ended within 0.03 Å of the higher symmetry of space group C2/c."]}, "run_times": {"this_property": ["The learned potential PET-OMat, relaxations of a supercell with a vacancy (95 atoms, 5 defect positions): 70 s on 16 vCPUs (AMD EPYC).", "r²SCAN relaxation in a fixed cell, 6 runs (20 k-points, 4 steps): from 3.5 min to 4.0 min (both of those: 95 atoms) on 16 vCPUs (AMD EPYC), summing to 22 min.", "r²SCAN single point, 18 runs: from 80 s (16 atoms, 810 k-points) to 16 min (95 atoms, 135 k-points) on 16 vCPUs (AMD EPYC), summing to 2.0 h.", "r²SCAN single point (16 atoms, 120 k-points): 64 s on 4 vCPUs (AMD EPYC).", "Together these used 38 vCPU-hours.", "Its runs, timed or not, include those on the perfect crystal, but not any shared ones behind its element's energy."]}}